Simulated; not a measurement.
{"formula": "Ca3Cr2Si3O12", "space_group": "Ia-3d", "property": "the elastic constants, and the bulk, shear and Young's moduli", "method": {"name": "small strains, starting from the crystal as relaxed in rev-vdW-DF2", "program": "VASP 6.6.1", "run_in": "rev-vdW-DF2", "as_run": ["VASP strained the relaxed crystal, in rev-vdW-DF2."], "in_general": "The cell is strained slightly along each independent direction, its atoms are relaxed, and the elastic constants are read from the stresses, in the ground state's own method and magnetic order. The moduli are Hill's means for a dense polycrystal at 0 K. They say how a perfect crystal gives at first, and nothing of when it yields or breaks. Our DFT code, VASP or ABINIT gives the forces and stresses, and our own scripts fit the constants to them. Outside our DFT code they also relax the atoms, and they correct VASP's stress for its cutoff."}, "notes": ["VASP strained the relaxed crystal, in rev-vdW-DF2."], "values": {"bulk_modulus_in_GPa": 153, "shear_modulus_in_GPa": 88, "Young's_modulus_in_GPa": 222}, "structure": {"cell": {"a": 12.029}, "sites": [["Ca", "24c", 0.125, 0, 0.25], ["Cr", "16a", 0, 0, 0], ["Si", "24d", 0.375, 0, 0.25], ["O", "96h", 0.0387, 0.0485, 0.6542]], "relaxed_in": "rev-vdW-DF2", "starting_structure": "a measured one from the Crystallography Open Database"}, "notes_on_the_results": {"notes": ["Elastic constants in GPa (atoms relaxed under strains of about 1%): C₁₁ = 291, C₁₂ = 83.4, C₄₄ = 79.6.", "A polycrystal, by Hill's mean: bulk modulus 153 GPa, shear modulus 88.5 GPa, Young's modulus 222 GPa, Poisson's ratio 0.26."]}, "run_times": {"this_calculation": ["The learned potential PET-OMat, finite-difference Hessian to precondition DFT's relaxation, 3 runs (80 atoms): 14 to 28 s each on 4 vCPUs (AMD EPYC), summing to 69 s.", "VASP, rev-vdW-DF2 relaxation in a fixed cell for the elastic constants, 3 runs (80 atoms, 3×3×3 k-mesh, spin-polarised): from 21 min (2 steps) to 90 min (3 steps) on 32 vCPUs, summing to 2.9 h.", "Together these used 93 vCPU-hours."]}}